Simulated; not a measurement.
{"formula": "Ba2ZrS4", "space_group": "I4/mmm", "property": "vacancy", "of": {"defect": "S vacancy", "site": ["S", "4e", 0, 0, 0.1636], "charge": 0}, "method": {"name": "r²SCAN+rVV10 supercell, relaxed in a fixed cell", "program": "dft", "known_error": "In 25 pure metals the vacancy's energy was 0.3 eV from the measured one on average and up to 1.1 eV off, and five vacancies other than O's in compounds with a gap were 0.2 to 1.1 eV too low; no alloy or metallic compound was checked, and of magnetic compounds only two oxides, whose O vacancies were 0.3 and 0.9 eV too high."}, "notes": ["It is in a supercell of 63 atoms that repeats every 13.1 Å.", "In the compound the chemical potential of S is at most its element's, and wherever it is lower, the vacancy costs less by as much.", "This functional tends to spread electrons that may really be localised, with a distortion and a deep level, and no starting structure was made to localise a single one.", "Only the neutral defect was calculated, though in a crystal with a gap a charged one may cost less.", "An element's sites are numbered in the order in which the structure lists them."], "caution": "Some of these results are doubtful; see the notes after them.", "structure": {"cell": {"a": 4.959, "c": 15.761}, "sites": [["Ba", "4e", 0, 0, 0.3582], ["Zr", "2a", 0, 0, 0], ["S", "4c", 0, 0.5, 0], ["S", "4e", 0, 0, 0.1636]], "relaxed_in": "r²SCAN+rVV10", "starting_structure": "a calculated one from the Materials Project"}, "values": {"formation_energy_with_its_atom_put_in_its_element_eV": 1.52, "the_same_with_no_atom_moved_eV": 3.42, "element_as": "orthorhombic S₈ (space group Fddd)", "change_of_net_moment_muB": 0.0}, "ground_state": {"method": "r²SCAN+rVV10", "program": "dft", "energy_above_hull_meV_per_atom": 0, "magnetic_order": "none"}, "notes_on_the_results": {"notes": ["Of the sites that DFT relaxed, the cheapest is S2.", "Relaxing moves the nearest atoms: 1 Zr by 0.23 Å outwards; 1 Ba by 0.18 Å outwards.", "The crystal's gap in r²SCAN+rVV10 is 0.89 eV, and the vacancy leaves 2.0 electrons in the conduction band or near it. Electrons or holes crowd the band of so small a cell, and an estimate of that, 1.03 eV, has been taken off the energy. Even so, the vacancy's energy can lie 0.5 eV from a lone one's.", "One Ba lies 7.8 Å away, about as far as the supercell reaches, yet its bond to one S, which is 5.0 Å from the defect, goes from 3.52 to 3.39 Å. So the distortion may be that of the defect and its copies together, and a lone one's may differ. A learned potential (PET-OMat) gave DFT its first guesses, and found no other low minimum by pushing the atoms around this vacancy. From the undistorted crystal, DFT reached the same energy. Also relaxed: S1, 0.45 eV higher (its largest move is S's 0.42 Å and its highest filled level lies about 1.4 eV above the valence band).", "The remaining notes are on the crystal's structure and ground state.", "At its size, the gap in r²SCAN+rVV10 is typically 20 to 40% too narrow, by our tests, and can be under half the real one."]}, "run_times": {"this_property": ["The learned potential PET-OMat, relaxations of a supercell with a vacancy (62 atoms, 2 defect positions): 48 s on 16 vCPUs (AMD EPYC).", "r²SCAN+rVV10 relaxation in a fixed cell, 5 runs (2×2×2 k-mesh): from 27 s (63 atoms, 6 steps) to 45 s (62 atoms, spin-polarised, 4 steps) on 16 vCPUs (AMD EPYC), summing to 2.7 min.", "r²SCAN+rVV10 single point, 7 runs (62 atoms, spin-polarised): from 27 s (2×2×2 k-mesh) to 62 s (3×3×3 k-mesh) on 16 vCPUs (AMD EPYC), summing to 4.7 min.", "r²SCAN+rVV10 single point, 5 runs: from 5 s (7 atoms, 72 k-points) to 2.6 min (62 atoms, 2×2×2 k-mesh, spin-polarised) on 4 vCPUs, summing to 8.0 min.", "r²SCAN+rVV10 single point (62 atoms, 2×2×2 k-mesh, spin-polarised): 48 s on 16 vCPUs (AMD EPYC).", "r²SCAN+rVV10 relaxation in a fixed cell (62 atoms, 2×2×2 k-mesh, 10 steps): 3.3 min on 4 vCPUs (Intel Xeon).", "r²SCAN+rVV10 relaxation in a fixed cell, 3 runs (62 atoms, 2×2×2 k-mesh): from 37 s (spin-polarised, 2 steps) to 61 s (spin-polarised, 4 steps) on 16 vCPUs, summing to 2.4 min.", "Together these used 3.8 vCPU-hours.", "Its runs, timed or not, include those on the perfect crystal, but not any shared ones behind its element's energy."]}}